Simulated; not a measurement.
{"title": "H₂O breaking the last Si–O back bond of (*O)SiF₃, on α-quartz SiO₂(10-10) with 7.6 vicinal silanols per nm² (after 2 HF)", "sort": "cleavage of the last back bond", "process": "chemical etching, by neutral molecules or atoms in a vacuum, with no ions, light or solvent", "equation": "(*O)SiF₃ + H₂O(g) → *OH + SiF₃(OH)(g)", "notation": "A star marks an atom that is bound to the rest of the solid, a dot a dangling bond, and (g) one molecule or atom in the gas.", "surface": "α-quartz SiO₂(10-10) with 7.6 vicinal silanols per nm². On the reacting Si atom, F took the place of OH. The surface had already been through (*O)₃SiF + HF(g) → (*O)₂SiF₂ + *OH. Then came (*O)₂SiF₂ + HF(g) → (*O)SiF₃ + *OH. Each earlier step gave the lowest such product that a search found, whatever its barrier.", "molecules": ["H₂O, water"], "series": [{"series": "A molecule breaks one of a surface atom's bonds (the proton's relay: none; the surface: α-quartz SiO₂(10-10) with 7.6 vicinal silanols per nm²; the site: 1; the bond: to *O (a back bond); the atom's end groups: F₃; the atom's bonds to the solid: 1; the earlier steps: 2 × HF)", "what_changes": "the etchant", "here": "H₂O"}, {"series": "A molecule breaks one of a surface atom's bonds (the etchant: H₂O; the proton's relay: none; the atom's end groups: F₃; the atom's bonds to the solid: 1; the earlier steps: 2 × HF; the kind of bond: one to the solid)", "what_changes": "the surface and its site", "here": "α-quartz SiO₂(10-10) with 7.6 vicinal silanols per nm²; site 1; (*O)SiF₃; bond to *O (a back bond)"}, {"series": "A molecule breaks one of a surface atom's bonds (the etchant: H₂O; the proton's relay: none; the surface: α-quartz SiO₂(10-10) with 7.6 vicinal silanols per nm²; the site: 1; the atom's end groups at first: F; the kind of bond: one to the solid; the earlier steps' gas: HF)", "what_changes": "the number of earlier steps on that atom", "here": "2, (*O)SiF₃, bond to *O (a back bond)"}], "method": {"slab": "The slab was cut from the bulk crystal, with six planes of Si. Its lowest layers are held at the bulk's places, and their cut bonds are capped with OH. Its top was annealed with the learned potential PET-MAD-S 1.6, and r²SCAN+rVV10 then chose among several forms. For this record DFT relaxed all but the 50 held atoms of the slab's 123 (Si₃₀H₂₁O₆₉F₃), in a periodic cell of 11.12 by 11.80 Å at 85° (1.31 nm²) that is 25 Å high. The cell's sides and the held atoms' places were set beforehand, with our DFT code, another plane-wave PAW code.", "dft": "Plane-wave PAW DFT in VASP 6.6.1, with a cutoff of 500 eV, the Γ point alone, Gaussian smearing of 0.01 eV and a dipole correction. Each gas is one molecule in a box, at the same cutoff. The PAW datasets are VASP's F_GW_new, H_GW, O_GW_new and Si, whose projectors are applied in real space on slabs. Structures were converged on r²SCAN+rVV10's own forces, to 0.03 eV/Å unless a doubt says otherwise, by our optimiser, in which a learned potential only chooses the next point. Each energy is then a single point from a fresh start, with its total moment held at a whole number. Where a closed shell on a slab had orbitals that polarise easily, or a narrow gap, a start with opposed moments was tried too, and a triplet if that won, if the gap was narrow or, in r²SCAN+rVV10, if one atom had filled and empty levels close together. A molecule with a small gap was tried at other total moments. Other methods began from r²SCAN+rVV10's moments, and on a slab kept an open shell's total. The lowest state is given, and that search can miss a lower one. The values in HSE06-D3(BJ), rev-vdW-DF2 and RPBE are such single points on r²SCAN+rVV10's structures, and not those methods' own minima or saddles. RPBE has no dispersion term, so can put a state that dispersion binds, as it does a large adsorbed molecule, far too high. Short launches in RPBE start each run, seed its spins, and print the charges of r²SCAN+rVV10's orbitals, which they then hold still. Their energies and forces, of which VASP can warn, aren't used. HSE06's exact exchange is on VASP's coarser grid (PRECFOCK = Fast), which by an estimate puts about 1% of such cases off by 0.02 to 0.05 eV, or over 10% of a small value.", "search": "Paths were searched with the potential PET-MAD (PET-MAD-S 1.6, learned from r²SCAN without spin), with D3(BJ) added. From 1 choice of reacting atoms it relaxed 177 poses with the bonds half made, tried to climb from 26 of them to saddles, and drove the bonds from 16 other starts, and found 41 paths, repeats included. 5 of the lowest paths were then tried in DFT. The record gives one that runs downhill from the gas if there is one, and otherwise the lowest, preferring those without side reactions. Each saddle has a negative curvature in DFT, and was followed down on both sides. A lower path, or another reaction altogether, may exist. Any barrier between the gas and the path's start wasn't searched for in DFT. Beside those counts, a second search from 33 new starts, with another learned potential, offered DFT two further paths. The lowest product was also sought by a second search, from new starts.", "clusters": "A value “on a cluster” is the slab's in HSE06-D3(BJ), plus the named method's less HSE06-D3(BJ)'s on H5F3O2Si2, which is cut from each structure around the reacting atoms, with H on its 3 cut bonds. A gas is its own cluster. Those runs are PySCF's, all-electron and scalar-relativistic (X2C), with density fitting and no counterpoise correction. The functionals are in x2c-TZVPPall with added diffuse functions, and the VV10 and rVV10 terms are evaluated on densities that were converged without them. CCSD(T) is on restricted Hartree–Fock orbitals in x2c-TZVPPall, with a frozen core, and without the empty natural orbitals that MP2 and HSE06 hardly fill. MP2 adds those orbitals and the step to x2c-QZVPPall with diffuse functions, without extrapolating. Whatever the cluster leaves out, such as most of a molecule's binding by dispersion, stays the hybrid's. As a test of the cut, the change from r²SCAN+rVV10 to HSE06-D3(BJ) in the barrier differs by 0.05 eV between cluster and slab, or 4% of that value. In six steps of deposition, ωB97M-V's values on a cluster lay a mean 0.07 eV (6%) from its values on the whole slab in our DFT code, mostly binding more, and 0.19 eV (25%) for one adsorption.", "zero_point_terms": "They are harmonic, from the vibrations of 9 atoms at and around the reacting bonds, with all the others held. DFT's are from central differences of 0.03 Å, which soften the turning of an X–H, so that a free H₂'s or HF's reads up to about 200i cm⁻¹. "}, "known_errors": ["Where 17 saddles from the same search were set against experiments, mostly for small molecules on silicon and metals, r²SCAN+rVV10's energy from the gas was off by 0.38 eV on average (70% of their mean size), and too low in 16. Against seven measured activation energies of eliminations from silanes, halodisilanes and germanes in the gas, r²SCAN+rVV10 with zero-point terms was off by 0.18 eV on average (8%), and missed our mark on the changes between like reactions (0.28 eV off, or about 100% of their mean size). On those molecules ωB97M-V (7%) and CCSD(T) (5%) met our marks. The highest step of one atom's removal didn't predict the measured activation energies of eight whole etches of Si and SiO₂, and missed our mark. Three of those, all by halogens or their atoms, had a stage for which no path to a stable product was found, and the other five were off by 0.8 eV on average (about 80%). These checks, and any counts of repeated searches, are from calculations in our DFT code, another code. The quickest 26 of 28 steps that were searched afresh in both codes had the same sort of outcome, though in one a search found only a part of the path. Their r²SCAN+rVV10 barriers and other energies differed by a mean 0.018 eV (under 2%), and by at most 0.05 eV but for two reaction energies (0.13 and 0.28 eV), whose searches probably found different products. The other 2 weren't compared.", "In a random 44 steps with a whole barrier, a harder search from another seed moved that by a mean 0.04 eV (3%), and lowered no highest saddle by over 0.05 eV, but in two it found only a barrier 0.3 or 0.5 eV (5 or 48%) higher. Of eight with a partial or stray path, it lowered one by 1.05 eV (75% of those barriers' mean). Of 11 with no barrier, it gave a saddle in one. ", "Energies are electronic ones, extrapolated to no smearing, with no zero-point, thermal or entropy terms and no spin–orbit coupling. They hold for this slab and coverage, and the slab's size wasn't varied for this case.", "A surface that earlier steps prepared may not be in its lowest form. "], "reacting_bonds": {"mechanism_searched": "The reacting Si atom gains OH, and the O atom from which it parts gains H.", "site_and_mechanism": "directly", "bonds_to_form": ["Si71–O124", "O77–H125"], "bonds_to_break": ["O124–H125", "Si71–O77"]}, "outcome": "One saddle was found on the path.", "values": [{"quantity": "barrier", "definition": "The energy of the saddle less that of the adsorbed complex. The path itself starts 0.13 eV above the latter, and no barrier between those two was calculated.", "eV": {"r²SCAN+rVV10": 1.28, "CCSD(T) on a cluster": 1.48, "HSE06-D3(BJ)": 1.3, "rev-vdW-DF2": 1.2, "RPBE": 1.44, "ωB97M-V on a cluster": 1.35}, "agreement": "The slab's 3 methods with dispersion span 0.10 eV, or 8% of r²SCAN+rVV10's value.", "zero_point_term_to_add_eV": {"r²SCAN+rVV10": -0.1}}, {"quantity": "saddle's energy from the gas", "definition": "The energy of the saddle less that of the reactants apart. It's negative where the saddle lies below the gas's level.", "eV": {"r²SCAN+rVV10": 0.52, "CCSD(T) on a cluster": 0.81, "HSE06-D3(BJ)": 0.63, "rev-vdW-DF2": 0.51, "RPBE": 1.12, "ωB97M-V on a cluster": 0.67}, "agreement": "The slab's 3 methods with dispersion agree on the sign, and span 0.12 eV, or 23% of r²SCAN+rVV10's value. RPBE, without dispersion, has the same sign as r²SCAN+rVV10.", "zero_point_term_to_add_eV": {"r²SCAN+rVV10": 0.02}}, {"quantity": "reverse barrier", "definition": "The energy of the saddle less that of the path's end.", "eV": {"r²SCAN+rVV10": 1.16, "CCSD(T) on a cluster": 1.39, "HSE06-D3(BJ)": 1.25, "rev-vdW-DF2": 1.19, "RPBE": 1.68, "ωB97M-V on a cluster": 1.3}, "agreement": "The slab's 3 methods with dispersion span 0.09 eV, or 8% of r²SCAN+rVV10's value.", "zero_point_term_to_add_eV": {"r²SCAN+rVV10": -0.08}}, {"quantity": "adsorption energy", "definition": "The energy of the adsorbed complex less that of the reactants apart. It's negative where the gas binds, before it reacts. Only places near the reacting sites were searched.", "eV": {"r²SCAN+rVV10": -0.76, "CCSD(T) on a cluster": -0.68, "HSE06-D3(BJ)": -0.67, "rev-vdW-DF2": -0.69, "RPBE": -0.32, "ωB97M-V on a cluster": -0.68}, "agreement": "The slab's 3 methods with dispersion agree on the sign, and span 0.09 eV, or 12% of r²SCAN+rVV10's value. RPBE, without dispersion, has the same sign as r²SCAN+rVV10.", "zero_point_term_to_add_eV": {"r²SCAN+rVV10": 0.11}}, {"quantity": "reaction energy", "definition": "The energy of the products apart less that of the reactants apart. It's negative where the step releases energy. The surface after was relaxed from this path's end, and may not be in its lowest form.", "eV": {"r²SCAN+rVV10": 0.16, "CCSD(T) on a cluster": 0.18, "HSE06-D3(BJ)": 0.15, "rev-vdW-DF2": 0.04, "RPBE": -0.42, "ωB97M-V on a cluster": 0.15}, "agreement": "The slab's 3 methods with dispersion agree on the sign, and span 0.12 eV, or 75% of r²SCAN+rVV10's value. RPBE, without dispersion, has the opposite sign to r²SCAN+rVV10.", "zero_point_term_to_add_eV": {"r²SCAN+rVV10": 0.04}}, {"quantity": "reaction energy to the lowest product found", "definition": "The same equation's energy, to the lowest product of a separate search over sites and conformers, which a learned potential proposed and DFT relaxed. No path to that product was calculated. This case's series take this value. Its route or site: directly. In it O77 is bonded to H125 and Si67; H125 is bonded to O77.", "eV": {"r²SCAN+rVV10": 0.1, "HSE06-D3(BJ)": 0.07, "rev-vdW-DF2": 0.0, "RPBE": -0.49}, "agreement": "The slab's 3 methods with dispersion span 0.10 eV. RPBE, without dispersion, has the opposite sign to r²SCAN+rVV10."}, {"quantity": "reaction energy before anything leaves", "definition": "The energy of the path's end less that of the reactants apart.", "eV": {"r²SCAN+rVV10": -0.64, "CCSD(T) on a cluster": -0.59, "HSE06-D3(BJ)": -0.62, "rev-vdW-DF2": -0.67, "RPBE": -0.55, "ωB97M-V on a cluster": -0.63}, "agreement": "The slab's 3 methods with dispersion agree on the sign, and span 0.05 eV, or 8% of r²SCAN+rVV10's value. RPBE, without dispersion, has the same sign as r²SCAN+rVV10.", "zero_point_term_to_add_eV": {"r²SCAN+rVV10": 0.09}}, {"quantity": "desorption energy of what leaves", "definition": "The energy of the products apart less that of the path's end. It includes the surface's relaxation afterwards, and no barrier to it was searched for.", "eV": {"r²SCAN+rVV10": 0.8, "CCSD(T) on a cluster": 0.76, "HSE06-D3(BJ)": 0.77, "rev-vdW-DF2": 0.72, "RPBE": 0.13, "ωB97M-V on a cluster": 0.78}, "agreement": "The slab's 3 methods with dispersion agree on the sign, and span 0.08 eV, or 10% of r²SCAN+rVV10's value. RPBE, without dispersion, has the same sign as r²SCAN+rVV10.", "zero_point_term_to_add_eV": {"r²SCAN+rVV10": -0.05}}], "rate_constants": {"about": "log₁₀ of rates in s⁻¹ over one saddle at one site, by harmonic transition-state theory. Each takes its method's energies, and r²SCAN+rVV10's quantum vibrations of the atoms that the zero-point terms cover, with those under 50 cm⁻¹ raised to that. The spread is that of the methods with dispersion. It isn't the whole error, since tunnelling, other paths, anharmonic motion and the other atoms' entropy are left out. None is given where a barrier is too low for the theory, or from a molecule that the method binds by under 3kT. They haven't been checked against measurements, and aren't rates of growth or etching.", "tables": [{"of": "From the gas over the saddle. It's for a free site and an ideal gas at 1 Torr, and holds while adsorbed molecules mostly desorb again. None is given where they would mostly fill the site.", "rates": [{"celsius": 25, "log10_per_second": {"r²SCAN+rVV10": null, "CCSD(T) on a cluster": -12.0, "HSE06-D3(BJ)": -9.1, "rev-vdW-DF2": -7.1, "RPBE": -17.4, "ωB97M-V on a cluster": -9.8}}, {"celsius": 250, "log10_per_second": {"r²SCAN+rVV10": -3.6, "CCSD(T) on a cluster": -6.4, "HSE06-D3(BJ)": -4.7, "rev-vdW-DF2": -3.6, "RPBE": -9.4, "ωB97M-V on a cluster": -5.1}, "spread_in_decades": 2.8}, {"celsius": 600, "log10_per_second": {"r²SCAN+rVV10": -1.6, "CCSD(T) on a cluster": -3.3, "HSE06-D3(BJ)": -2.3, "rev-vdW-DF2": -1.6, "RPBE": -5.1, "ωB97M-V on a cluster": -2.5}, "spread_in_decades": 1.7}]}, {"of": "From the adsorbed complex over the saddle. The molecule can desorb instead, so this doesn't rank gases by how readily they react.", "rates": [{"celsius": 25, "log10_per_second": {"r²SCAN+rVV10": -8.0, "CCSD(T) on a cluster": -11.4, "HSE06-D3(BJ)": -8.4, "rev-vdW-DF2": -6.6, "RPBE": -10.7, "ωB97M-V on a cluster": -9.2}, "spread_in_decades": 4.8}, {"celsius": 250, "log10_per_second": {"r²SCAN+rVV10": 0.5, "CCSD(T) on a cluster": -1.5, "HSE06-D3(BJ)": 0.2, "rev-vdW-DF2": 1.3, "RPBE": -1.1, "ωB97M-V on a cluster": -0.2}, "spread_in_decades": 2.8}, {"celsius": 600, "log10_per_second": {"r²SCAN+rVV10": 4.9, "CCSD(T) on a cluster": 3.8, "HSE06-D3(BJ)": 4.8, "rev-vdW-DF2": 5.4, "RPBE": null, "ωB97M-V on a cluster": 4.5}, "spread_in_decades": 1.6}]}, {"of": "Backwards from the path's end over the saddle. The molecule can desorb instead, so this doesn't rank gases by how readily they react.", "rates": [{"celsius": 25, "log10_per_second": {"r²SCAN+rVV10": -6.8, "CCSD(T) on a cluster": -10.8, "HSE06-D3(BJ)": -8.4, "rev-vdW-DF2": -7.3, "RPBE": -15.5, "ωB97M-V on a cluster": -9.2}, "spread_in_decades": 4.0}, {"celsius": 250, "log10_per_second": {"r²SCAN+rVV10": 0.9, "CCSD(T) on a cluster": -1.3, "HSE06-D3(BJ)": 0.0, "rev-vdW-DF2": 0.7, "RPBE": null, "ωB97M-V on a cluster": -0.4}, "spread_in_decades": 2.2}, {"celsius": 600, "log10_per_second": {"r²SCAN+rVV10": 5.1, "CCSD(T) on a cluster": 3.7, "HSE06-D3(BJ)": 4.5, "rev-vdW-DF2": 4.9, "RPBE": null, "ωB97M-V on a cluster": 4.3}, "spread_in_decades": 1.4}]}]}, "states": {"about": "All of these are r²SCAN+rVV10's, unless a key names another method. An atom's number is its place in the cell, and a bonded neighbour is any atom within about 1.3 times the sum of the covalent radii, which at a saddle can be a mere contact. Energies count from the surface before the step, with any arriving gas far away. An imaginary wavenumber is from DFT's curvature along a direction that the optimiser's model gave, so its size is roughly a lower limit. Stiff vibrations are the harmonic ones above 1300 cm⁻¹, of the atoms around the reacting bonds alone. A slab's gap and edges are those of the whole thin slab at its k-points, surface states and underside included, so they aren't the material's own. Where a molecule has no bound empty level, its LUMO is a state of its box. The dipole is the whole cell's, and is positive where its positive end is on top. Bader's charges are from VASP's smooth valence density, in basins that critic2 found, and in tests lay up to 0.23 e from those of our DFT code (about 6% of Si's, and 10% of H's). ", "in_order": [{"state": "the surface before the step", "is": "a minimum", "lengths_Å": {"Si71–O77": 1.6}, "bonded_neighbours_Å": {"Si71": "F119 1.57, F120 1.57, F122 1.57, O77 1.60", "O77": "Si71 1.60, Si67 1.64"}, "bader_charges_e": {"Si71": 3.28, "O77": -1.62}, "gap_eV": {"r²SCAN+rVV10": 6.17, "HSE06-D3(BJ)": 7.29}, "band_edges_from_the_vacuum_eV": {"r²SCAN+rVV10": {"highest_filled": -8.33, "lowest_empty": -2.16}, "HSE06-D3(BJ)": {"highest_filled": -9.28, "lowest_empty": -2.0}}, "dipole_e_Å": -0.33, "angles_deg": {"Si71–O77–Si67": 134}}, {"state": "the arriving gas", "is": "a molecule of H₂O", "lengths_Å": {"O124–H125": 0.96}, "stiff_vibrations_per_cm": [1629, 3778, 3882], "bonded_neighbours_Å": {"O124": "H125 0.96, H126 0.96", "H125": "O124 0.96"}, "bader_charges_e": {"O124": -1.25, "H125": 0.62}, "homo_lumo_gap_eV": {"r²SCAN+rVV10": 7.19, "HSE06-D3(BJ)": 7.95}}, {"state": "the adsorbed complex", "is": "a minimum off the path, the lowest that was found with the gas whole, which may lie at another site", "energy_eV": -0.76, "lengths_Å": {"O124–H125": 0.97, "O124–H108": 1.66, "H125–O101": 2.0}, "stiff_vibrations_per_cm": [1644, 3626, 3765], "bonded_neighbours_Å": {"O101": "H106 0.97, Si66 1.62", "H108": "O103 1.00", "O124": "H126 0.97, H125 0.97", "H125": "O124 0.97"}, "bader_charges_e": {"O101": -1.51, "H108": 0.71, "O124": -1.32, "H125": 0.7, "sum over the atoms from the gas": 0.03}, "gap_eV": {"r²SCAN+rVV10": 6.26, "HSE06-D3(BJ)": 7.38}, "dipole_e_Å": -0.35}, {"state": "the path's start", "is": "a minimum", "energy_eV": -0.63, "lengths_Å": {"Si71–O124": 2.02, "O77–H125": 2.37, "O124–H125": 0.99, "Si71–O77": 1.65}}, {"state": "the saddle", "is": "a saddle", "energy_eV": 0.52, "lengths_Å": {"Si71–O124": 1.78, "O77–H125": 1.15, "O124–H125": 1.29, "Si71–O77": 1.84}, "angles_deg": {"H125–O124–Si71": 79, "O77–Si71–O124": 74, "O124–H125–O77": 127, "Si71–O77–H125": 79}, "imaginary_wavenumber_per_cm": 1013, "stiff_vibrations_per_cm": [1995, 3408], "bonded_neighbours_Å": {"Si71": "F120 1.58, F122 1.60, F119 1.62, O124 1.78, O77 1.84", "O77": "H125 1.15, Si67 1.66, Si71 1.84", "O124": "H126 0.98, Si71 1.78", "H125": "O77 1.15"}, "bader_charges_e": {"Si71": 3.28, "O77": -1.56, "O124": -1.43, "H125": 0.66}, "gap_eV": {"r²SCAN+rVV10": 6.06, "HSE06-D3(BJ)": 7.17}, "dipole_e_Å": -0.71}, {"state": "the path's end", "is": "a minimum", "energy_eV": -0.64, "lengths_Å": {"Si71–O124": 1.6, "O77–H125": 0.97, "O124–H125": 2.74, "Si71–O77": 3.25}, "stiff_vibrations_per_cm": [3311, 3677], "bonded_neighbours_Å": {"Si71": "F120 1.56, F122 1.57, F119 1.58, O124 1.60", "O77": "H125 0.97, Si67 1.62", "O124": "H126 0.99, Si71 1.60", "H125": "O77 0.97"}, "bader_charges_e": {"Si71": 3.27, "O77": -1.5, "O124": -1.52, "H125": 0.7}, "gap_eV": {"r²SCAN+rVV10": 6.24, "HSE06-D3(BJ)": 7.36}, "dipole_e_Å": -0.44}, {"state": "the surface after the step", "is": "a minimum", "lengths_Å": {"O77–H125": 0.97}, "stiff_vibrations_per_cm": [3629], "bonded_neighbours_Å": {"O77": "H125 0.97, Si67 1.63", "H125": "O77 0.97"}, "bader_charges_e": {"O77": -1.5, "H125": 0.7}, "gap_eV": {"r²SCAN+rVV10": 6.32, "HSE06-D3(BJ)": 7.42}, "band_edges_from_the_vacuum_eV": {"r²SCAN+rVV10": {"highest_filled": -8.55, "lowest_empty": -2.23}, "HSE06-D3(BJ)": {"highest_filled": -9.48, "lowest_empty": -2.06}}, "dipole_e_Å": -0.37}, {"state": "the leaving gas", "is": "a molecule of SiHOF₃", "lengths_Å": {"Si71–O124": 1.6}, "stiff_vibrations_per_cm": [3871], "bonded_neighbours_Å": {"Si71": "F119 1.56, F122 1.57, F120 1.57, O124 1.60", "O124": "H126 0.96, Si71 1.60"}, "bader_charges_e": {"Si71": 3.28, "O124": -1.44}, "homo_lumo_gap_eV": {"r²SCAN+rVV10": 8.53, "HSE06-D3(BJ)": 9.32}}]}, "structures": {"about": "Positions in Å of the reacting groups and the atoms that hold them, with the vacuum along +z. The minima and saddles are r²SCAN+rVV10's. The slab is periodic in its plane, so two bonded atoms may be printed a cell apart.", "the path's start": "Si67 5.19 7.24 13.66; Si71 4.35 9.28 15.77; O77 4.92 8.70 14.34; F119 3.98 7.86 16.47; F120 5.50 9.73 16.78; F122 2.92 9.93 16.03; O124 4.73 11.08 14.91; H125 4.60 11.01 13.93; H126 4.12 11.81 15.17", "the saddle": "Si67 5.23 7.24 13.64; Si71 4.10 9.37 15.85; O77 4.96 8.71 14.36; F119 3.36 7.95 16.05; F120 5.19 9.28 16.99; F122 2.83 10.24 16.28; O124 4.81 10.78 15.01; H125 5.07 9.84 14.17; H126 4.23 11.55 14.83", "the path's end": "Si67 5.25 7.26 13.60; Si71 4.29 10.27 16.79; O77 5.17 8.82 14.02; F119 3.23 9.25 16.23; F120 5.56 9.47 17.24; F122 3.63 10.96 18.03; O124 4.77 11.33 15.68; H125 4.27 9.18 14.04; H126 4.16 12.04 15.35"}, "run_times": ["search for the lowest product with the learned potential PET-MAD and D3(BJ), 3 runs (121 to 126 atoms): 427 to 834 s each on 16 vCPUs (AMD EPYC).", "relaxations with the learned potential PET-MAD and D3(BJ) (123 atoms): 735 s on 8 vCPUs (AMD EPYC).", "search for the step's paths with the learned potential PET-MAD and D3(BJ) (126 atoms): 4,246 s on 16 vCPUs (AMD EPYC).", "starts for a second search with the learned potential PET-MAD and D3(BJ) (126 atoms): 703 s on 8 vCPUs (AMD EPYC).", "searches for saddles and their ends with a learned potential, and not DFT (126 atoms): 77 s on one shared H100.", "single points on a second search's paths with the learned potential PET-MAD and D3(BJ) (126 atoms): 180 s on 4 vCPUs (Intel Xeon).", "first guesses at the step's saddles with the learned potential PET-MAD and D3(BJ) (126 atoms): 390 s on 16 vCPUs (Intel Xeon).", "relaxations with a learned potential, and not DFT (120 atoms): 40 s on one shared H100.", "checks of the proposed structures with the learned potential PET-MAD and D3(BJ) (126 atoms): 41 s on 8 vCPUs (AMD EPYC).", "single points of a molecule or a capped cluster in HSE06-D3(BJ), ωB97M-V, r²SCAN+rVV10, in a triple-zeta basis, in PySCF, 7 runs (3 to 12 atoms): 12 to 71 s each on 8 vCPUs (AMD EPYC, Intel Xeon).", "CCSD(T) of a molecule or a capped cluster in a triple-zeta basis, with MP2 in a quadruple-zeta one, in PySCF, 4 runs (3 to 9 atoms): 6 to 99 s each on 8 vCPUs (AMD EPYC, Intel Xeon).", "CCSD(T) of a molecule or a capped cluster in a triple-zeta basis, with MP2 in a quadruple-zeta one, in PySCF, 3 runs (12 atoms): 165 to 180 s each on 16 vCPUs (AMD EPYC, Intel Xeon)."]}